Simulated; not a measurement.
{"formula": "NaHSO4", "space_group": "P2_1/c", "property": "Bader charges", "method": {"name": "r²SCAN, with Bader's analysis of the density", "program": "our DFT code", "known_error": "In our tests on over 100 crystals, our DFT code's and VASP's mean charges of an element differed by 0.01 e in the median, and by about 0.3 e at most, in perchlorates, where our DFT code's match a calculation with all the electrons."}, "notes": ["Sites are numbered by element in the order of the structure's list, and are given only where an element's atoms differ by 0.05 e or more.", "A Bader charge is not an oxidation state: in a salt it's usually smaller, and in an alloy it also counts how the atoms share the space.", "Our own script averages the atoms' charges, and gives any maximum of the density on a bond between two like atoms of a non-metal or metalloid to those atoms.", "The remaining notes are on the crystal's structure and ground state.", "The gap in r²SCAN is typically 20 to 30% too narrow, by our tests."], "structure": {"cell": {"a": 5.128, "b": 7.522, "c": 9.292, "beta": 113.06}, "sites": [["Na", "4e", 0.0132, 0.0059, 0.2968], ["H", "4e", 0.3885, 0.542, 0.6256], ["S", "4e", 0.4038, 0.2244, 0.0628], ["O", "4e", 0.2291, 0.1237, 0.5607], ["O", "4e", 0.2831, 0.067, 0.1323], ["O", "4e", 0.2983, 0.7447, 0.3349], ["O", "4e", 0.3641, 0.1698, 0.9038]], "relaxed_in": "r²SCAN", "starting_structure": "a calculated one from the Materials Project"}, "values": {"mean_charges_e": {"Na": 0.91, "H": 0.66, "S": 4.05, "O": -1.4}, "charges_of_unlike_sites_e": {"O1": -1.43, "O2": -1.32, "O3": -1.44, "O4": -1.43}, "mean_basin_volumes_Å3": {"Na": 8.6, "H": 1.6, "S": 3.6, "O": 17.0}}, "ground_state": {"method": "r²SCAN", "program": "our DFT code", "energy_above_hull_meV_per_atom": 0, "magnetic_order": "none"}, "run_times": {"this_property": ["Our DFT code, r²SCAN single point with Bader charges (28 atoms, 128 k-points): 18 s on 16 vCPUs (AMD EPYC)."]}}